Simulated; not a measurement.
{"formula": "XeF3", "space_group": "P2_1/c", "property": "electric field gradients and quadrupole couplings", "method": {"name": "r²SCAN+rVV10", "program": "dft", "known_error": "In our tests on 74 crystals, 83 quadrupole couplings of various elements lay typically 10% from the measured ones, and within 25% four times in five, though small ones can be far off."}, "notes": ["The gradients are for atoms at rest. Vzz is the tensor's principal value of largest size. A coupling is the size of eQVzz/h, for the isotope's tabulated quadrupole moment Q (Stone, IAEA, INDC(NDS)-0833, 2021). A site's number counts its element's sites in the structure's order.", "Spin–orbit coupling is left out, which can move the gradients at and beside Xe. In our tests it moved some heavy elements' by next to nothing, and Bi's in Bi₂Se₃ by over half.", "The remaining notes are on the crystal's structure and ground state.", "In a crystal of molecules, the gap in r²SCAN+rVV10 was typically 35 to 45% narrower than by G₀W₀ in our tests.", "With spin–orbit coupling a gap in r²SCAN+rVV10 is usually too narrow, so it needn't be nearer the real one than the gap without."], "structure": {"cell": {"a": 6.316, "b": 7.254, "c": 6.182, "beta": 92.58}, "sites": [["Xe", "2a", 0, 0, 0], ["Xe", "2d", 0.5, 0, 0.5], ["F", "4e", -0.0052, 0.0872, 0.6987], ["F", "4e", 0.2874, 0.5979, 0.4741], ["F", "4e", 0.3238, 0.1907, 0.3378]], "relaxed_in": "r²SCAN+rVV10", "starting_structure": "a measured one from the Crystallography Open Database"}, "values": {"sites": {"Xe1": {"Vzz_1e21_V_per_m2": -256, "asymmetry": 0.01, "Vzz_axis": "at 90° to its shortest bond (to F)", "isotope": "131Xe", "quadrupole_coupling_size_MHz": 705, "highest_NQR_line_MHz": 353}, "Xe2": {"Vzz_1e21_V_per_m2": 245, "asymmetry": 0.01, "Vzz_axis": "towards a neighbouring F", "isotope": "131Xe", "quadrupole_coupling_size_MHz": 676, "highest_NQR_line_MHz": 338}, "F1": {"Vzz_1e21_V_per_m2": 21.0, "asymmetry": 0.28}, "F2": {"Vzz_1e21_V_per_m2": 21.0, "asymmetry": 0.29}, "F3": {"Vzz_1e21_V_per_m2": 23.2, "asymmetry": 0.02}}}, "ground_state": {"method": "r²SCAN+rVV10", "program": "dft", "energy_above_hull_meV_per_atom": 3, "magnetic_order": "none"}, "notes_on_the_results": {"notes": ["By Löwdin's projections, Xe1's p orbital along the axis of Vzz holds 1.98 electrons, and the two across it 0.85 each on average; Xe2's p orbital along the axis of Vzz holds 0.78 electrons, and the two across it 1.99 each on average. These counts move charge from anions to cations, so they compare only between sites with like neighbours, and to about 0.03 electron. In our tests such counts followed large changes of a gradient, but not always those of about 10%.", "The remaining notes are on the crystal's structure and ground state.", "Its volume ends 9% smaller than in the measured structure from which it began. The calculation leaves out thermal and zero-point expansion."]}, "run_times": {"this_property": ["r²SCAN+rVV10 single point with electric field gradients (16 atoms, 144 k-points): 10 s on 16 vCPUs (AMD EPYC).", "r²SCAN+rVV10 single point (16 atoms, 144 k-points): 16 s on 16 vCPUs (AMD EPYC).", "Together these used 6.9 vCPU-minutes."]}}